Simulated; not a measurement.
{"reaction": "LaCp2(vinyl) → LaCp2 + vinyl", "what": "Loss of vinyl from bis(cyclopentadienyl)(vinyl)lanthanum as a radical, in the gas", "ligands": {"Cp": "cyclopentadienyl", "vinyl": "vinyl"}, "about": "Each species is calculated as one uncharged molecule in vacuum, in its lowest form found, whatever its form in a real solid, liquid or vapour. Molecules are chosen to fill series, and some have never been made.", "series": ["Loss of vinyl from MCp2(vinyl) as a radical, in the gas", "Loss of X from LaCp2X as a radical, in the gas", "Loss of vinyl from La(vinyl)Z2 as a radical, in the gas"], "method": {"program": "The DFT code, in Gaussian basis sets, with all electrons and scalar relativity (X2C).", "structures": "Shapes, conformers and spins were searched with the learned potential OrbMol-v2. The lowest few of each spin were then relaxed in PBE0-D3(BJ), which also gave the harmonic vibrations. That used x2c-TZVPPall on C and H, and the energies' basis on other atoms.", "energies": "Single points on those structures, each with a search for lower electronic states, in x2c-TZVPPall (quadruple zeta from K on) with added diffuse functions, and with no counterpoise correction. Open shells are unrestricted, and so is a singlet where that lowers it. Each species has the spin that is lowest in ωB97M-V, which is the main method. ωB97M(2) is a double hybrid. Its second-order term can fail badly for a partly filled d shell, above all in the first row.", "CCSD(T)": "On restricted Hartree–Fock orbitals, in x2c-TZVPPall, plus MP2's change on going to x2c-QZVPPall with added diffuse functions. Hf to Hg instead have cc-pwCVTZ-PP and cc-pwCVQZ-PP, with core potentials. The valence is correlated, with any shells just under it, and the rest is frozen. It isn't extrapolated to a complete basis.", "thermal_terms": "An ideal gas at 1 bar, of rigid rotors with PBE0-D3(BJ)'s unscaled harmonic vibrations. The entropy of modes under about 100 cm⁻¹ is damped by Grimme's formula. Only one conformer counts, so entropies and free energies of floppy molecules are rough. All the methods share these terms, and the spin–orbit shift.", "charges_and_bond_orders": "Intrinsic charges and spin populations come from the DFT code's own form of intrinsic atomic orbitals, and bond orders are Wiberg–Mayer indices in similar orbitals.", "spin_orbit_coupling": "Its shift is that of self-consistent two-component PBE0, in a triple-zeta basis with spin–orbit core potentials on heavy atoms. A light degenerate radical has its first-order lowering instead, and a free F, Cl or Br atom has its hydride's shift plus that lowering (an atom's from the DFT code's built-in PBE atom)."}, "check_against_measurements": "This reaction counts as unchecked, as the check had too few cases like it. On 30 measured transition metals' bond enthalpies (nearly all to F, Cl or methyl, and none of them to Zr or Hf), ωB97M-V is off by a mean of 18 kJ/mol (4.8%), and passes the marks that were set beforehand.", "check_of_the_search": "Of 139 random reactions that were searched again, with 2.5 times the effort and other random starts, 0 of 263 species and 2 of 32 saddles came out over 4 kJ/mol lower. The largest fall in a barrier was 41 kJ/mol (13%). The reaction enthalpies moved by a mean of 0.1 kJ/mol (0.04%). That leaves out 1 whose repeat hadn't ended.", "doubts": ["Some of these results are doubtful; see the notes after them."], "products_less_reactants": {"enthalpy_at_298_K_kJ_per_mol": {"ωB97M-V": 339.4, "PBE0-D3(BJ)": 313.5, "r²SCAN-D4": 303.7, "ωB97M(2)": 330.8, "CCSD(T)": 334.0}, "its_parts_kJ_per_mol": {"ωB97M-V electronic energy": 347.7, "spin–orbit shift": -0.1, "PBE0-D3(BJ) zero-point energy": -9.2, "heating to 298 K": 1.0}, "ωB97M-V_Gibbs_energy_at_1_bar_kJ_per_mol": {"298 K": 286, "500 K": 247, "700 K": 209}, "D3(BJ)_dispersion's_part_of_PBE0's_value_kJ_per_mol": 12.5}, "the_broken_bond_in_PBE0-D3(BJ)": {"ligand": "vinyl", "distances_Å": {"La–C": 2.441}, "bond_order": 0.78, "relaxed_force_constant_N_per_m": 137, "ligand's_intrinsic_charge_e": -0.34, "ligand's_Bader_charge_e": -0.62, "electronic_energy_to_part_the_unrelaxed_fragments_kJ_per_mol": 351, "their_relaxation_afterwards_kJ_per_mol": {"the rest": -3, "the ligand": -27}}, "ceilings_on_the_rate": {"method": "A rough ceiling, as no path was searched: the equilibrium constant, times the rate at which the two products would rejoin if every collision of hard spheres 5 Å across did so, and at most kT/h. A barrier to rejoining, a change of spin or the need to line up makes the real rate lower, perhaps by powers of ten. It's the forward rate alone, in the high-pressure limit, so a small molecule at a reactor's pressure can be far slower, and a surface far faster. The rates aren't checked against measurements, and an error of 10 kJ/mol changes one 8-fold at 300 °C. The methods share their entropies, whose error can be tenfold too, and isn't in the spread.", "200 °C": {"log10_of_the_rate_per_s": {"ωB97M-V": -18.0, "PBE0-D3(BJ)": -15.1, "r²SCAN-D4": -14.0, "ωB97M(2)": -17.0, "CCSD(T)": -17.4}, "spread_across_methods_in_powers_of_ten": 3.9, "in_ωB97M-V": {"set_by": "the products' parting", "ΔH_kJ_per_mol": 338, "log10_of_the_prefactor_of_exp(−ΔH/RT)_per_s": 19.3}}, "300 °C": {"log10_of_the_rate_per_s": {"ωB97M-V": -11.4, "PBE0-D3(BJ)": -9.1, "r²SCAN-D4": -8.2, "ωB97M(2)": -10.6, "CCSD(T)": -10.9}, "spread_across_methods_in_powers_of_ten": 3.2, "in_ωB97M-V": {"set_by": "the products' parting", "ΔH_kJ_per_mol": 337, "log10_of_the_prefactor_of_exp(−ΔH/RT)_per_s": 19.3}}, "400 °C": {"log10_of_the_rate_per_s": {"ωB97M-V": -6.8, "PBE0-D3(BJ)": -4.8, "r²SCAN-D4": -4.1, "ωB97M(2)": -6.2, "CCSD(T)": -6.4}, "spread_across_methods_in_powers_of_ten": 2.8, "in_ωB97M-V": {"set_by": "the products' parting", "ΔH_kJ_per_mol": 335, "log10_of_the_prefactor_of_exp(−ΔH/RT)_per_s": 19.2}}}, "species": [{"species": "LaCp2(vinyl)", "name": "bis(cyclopentadienyl)(vinyl)lanthanum", "formula": "C12H13La", "spin": "singlet", "starts_relaxed": {"by the learned potential": 32, "by DFT, until clearly higher": 1}, "in_PBE0-D3(BJ)": {"bonds_to_the_centre": [{"ligand": "Cp", "count": 2, "binds": "by 5 of its 5 possible donor atoms", "distances_Å": {"La–C": [2.774, 2.792, 2.796, 2.813, 2.813]}, "sum_of_those_bonds'_orders": 1.09, "ligand's_intrinsic_charge_e": -0.37}, {"ligand": "vinyl", "count": 1, "distances_Å": {"La–C": 2.441}, "bond_order": 0.78, "relaxed_force_constant_N_per_m": 137, "ligand's_intrinsic_charge_e": -0.34}], "angles_degrees": {"C–La–Cp": [106], "Cp–La–Cp": [130]}, "centre's_charge_e": {"intrinsic": 1.09, "Bader": 1.86}, "dipole_moment_D": 2.44, "highest_filled_level_eV": -6.24, "orbital_gap_eV": 4.94, "zero_point_energy_kJ_per_mol": 542.0, "entropy_at_298_K_J_per_mol_K": 494, "strongest_harmonic_infrared_bands_[cm⁻¹,km/mol]": [[263, 40], [783, 376], [791, 57], [1038, 76], [2848, 82]], "atoms_Å": "La 0.000 0.000 0.000; C 2.510 -1.108 0.513; C 1.837 -1.117 1.753; C 1.717 0.217 2.196; C 2.305 1.049 1.225; C 2.797 0.231 0.187; H 2.776 -1.977 -0.072; H 1.499 -1.995 2.283; H 1.252 0.543 3.113; H 2.377 2.127 1.277; H 3.330 0.570 -0.692; C -2.159 -1.026 -1.483; C -2.273 -1.615 -0.210; C -1.192 -2.505 -0.046; C -0.415 -2.474 -1.224; C -1.013 -1.559 -2.111; H -2.841 -0.304 -1.909; H -3.049 -1.416 0.513; H -1.005 -3.124 0.820; H 0.470 -3.063 -1.416; H -0.670 -1.328 -3.110; C -1.487 2.327 0.677; C -1.475 1.265 1.478; H -0.921 2.346 -0.282; H -2.012 3.269 0.823; H -2.058 1.335 2.396"}}, {"species": "LaCp2", "name": "bis(cyclopentadienyl)lanthanum", "formula": "C10H10La", "spin": "doublet", "⟨S²⟩_in_ωB97M-V": 0.751, "starts_relaxed": {"by the learned potential": 32, "by DFT, until clearly higher": 2}, "in_PBE0-D3(BJ)": {"bonds_to_the_centre": [{"ligand": "Cp", "count": 1, "binds": "by 5 of its 5 possible donor atoms", "distances_Å": {"La–C": [2.745, 2.759, 2.76, 2.773, 2.783]}, "sum_of_those_bonds'_orders": 1.26, "ligand's_intrinsic_charge_e": -0.35}, {"ligand": "Cp", "count": 1, "binds": "by 5 of its 5 possible donor atoms", "distances_Å": {"La–C": [2.728, 2.752, 2.758, 2.793, 2.802]}, "sum_of_those_bonds'_orders": 1.25, "ligand's_intrinsic_charge_e": -0.35}], "angles_degrees": {"Cp–La–Cp": [129]}, "centre's_charge_e": {"intrinsic": 0.71, "Bader": 1.33}, "centre's_intrinsic_spin_population": 0.95, "dipole_moment_D": 2.79, "highest_filled_level_eV": -3.16, "orbital_gap_eV": 1.9, "zero_point_energy_kJ_per_mol": 436.6, "entropy_at_298_K_J_per_mol_K": 441, "strongest_harmonic_infrared_bands_[cm⁻¹,km/mol]": [[261, 32], [764, 126], [778, 149], [796, 33], [1033, 91]], "atoms_Å": "La 0.000 0.000 0.000; C 1.328 -2.401 0.289; C 1.629 -1.962 -1.016; C 0.455 -2.049 -1.793; C -0.576 -2.543 -0.972; C -0.040 -2.754 0.316; H 2.026 -2.481 1.109; H 2.596 -1.629 -1.365; H 0.362 -1.790 -2.837; H -1.592 -2.738 -1.283; H -0.574 -3.156 1.167; C 0.038 2.046 -1.839; C -0.129 2.722 -0.611; C 1.061 2.590 0.130; C 1.968 1.827 -0.629; C 1.338 1.495 -1.848; H -0.683 1.994 -2.641; H -1.011 3.268 -0.305; H 1.253 3.006 1.110; H 2.974 1.563 -0.339; H 1.782 0.935 -2.658"}}, {"species": "vinyl", "name": "vinyl radical", "formula": "C2H3", "smiles": "[CH]=C", "spin": "doublet", "⟨S²⟩_in_ωB97M-V": 0.762}], "notes_on_the_results": {"doubts": ["CCSD(T) is unsure for LaCp2, whose T1 diagnostic is 0.070."]}, "run_times": ["search over shapes, conformers and spins, with the learned potential OrbMol-v2, 3 runs (5 to 26 atoms): 14 to 219 s each on 4 vCPUs (AMD EPYC).", "PBE0-D3(BJ) relaxations and vibrations, in the DFT code, 2 runs (21 to 26 atoms): 525 to 549 s each on 16 vCPUs (AMD EPYC).", "single points in four functionals, with PBE0's charges and bond orders, in the DFT code, 2 runs (21 to 26 atoms): 213 to 377 s each on 16 vCPUs (AMD EPYC).", "PBE0-D3(BJ) relaxations and vibrations, in the DFT code (5 atoms): 19 s on 4 vCPUs (AMD EPYC).", "single points in four functionals, with PBE0's charges and bond orders, in the DFT code (5 atoms): 16 s on 4 vCPUs (AMD EPYC).", "PBE0 single points without and with spin–orbit coupling, in the DFT code, 2 runs (21 to 26 atoms): 36 to 123 s each on 8 vCPUs (AMD EPYC).", "CCSD(T) in a triple-zeta basis, and MP2 in a quadruple-zeta one, in the DFT code (26 atoms): 63 s on one H200.", "CCSD(T) in a triple-zeta basis, and MP2 in a quadruple-zeta one, in the DFT code (21 atoms): 235 s on one H100.", "PBE0 single points without and with spin–orbit coupling, in the DFT code (5 atoms): 5 s on 4 vCPUs (AMD EPYC).", "CCSD(T) in a triple-zeta basis, and MP2 in a quadruple-zeta one, in the DFT code (5 atoms): 8 s on 4 vCPUs (AMD EPYC).", "PBE0-D3(BJ) single points of the two unrelaxed fragments, in the DFT code (21 atoms): 69 s on 8 vCPUs (AMD EPYC)."]}